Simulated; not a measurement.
{"formula": "Rh4PtZn2Sn", "space_group": "P4/mmm", "property": "orbital make-up of the electronic states", "method": {"name": "r²SCAN, with Löwdin's projections of the states", "program": "our DFT code", "known_error": "In our tests on 61 crystals, our DFT code and VASP agreed within 0.05 eV on a centre and 1 point on a share nine times in ten, but another choice of orbitals often changes a share by 10 to 60% of itself, and typically moves a centre by 0.1 eV, or by 0.3 for an early metal's d and 0.7 for a metal's p."}, "notes": ["Our DFT code projects the states on free atoms' orbitals, made orthogonal by Löwdin's method, and our own script averages over energy, so counts and shares are approximate.", "A shell's centre is the mean energy of the middle 80% of its filled states, over all its element's atoms, and its marks are the means around their 10% and 90% points. Its count includes its share of the bonds, so a formally empty shell has one too.", "In our tests against measurement (in arXiv:1505.05245 and arXiv:2007.11150), r²SCAN put the d states of Zn and Cd 1.6 to 3.2 eV too high.", "Energies are from the Fermi level, and states are counted down to −12 eV, or −17 for Zn 3d, Sn 5s and Sn 5p. A shell may have gaps between its marks, so its centre is a mean and needn't be a level. Weight in a distant band can pull a mark far out, and the centre too.", "Densities of states are of both spins, and are converged to about 5%, except beside narrow peaks and in dips. Those at the Fermi level are averaged over about 0.1 eV, so beside a steep edge they take in its tail.", "The rest of the states lies in shells that aren't named, such as most elements' outer s, or in no orbital, as between the atoms. Most metals' empty p shells aren't projected on, so their neighbours' counts and shares take in part of that weight.", "These states are calculated without spin–orbit coupling, which would split Pt 5d and Sn 5p."], "structure": {"cell": {"a": 4.467, "c": 5.836}, "sites": [["Rh", "4i", 0, 0.5, 0.2458], ["Pt", "1a", 0, 0, 0], ["Zn", "1b", 0, 0, 0.5], ["Zn", "1c", 0.5, 0.5, 0], ["Sn", "1d", 0.5, 0.5, 0.5]], "relaxed_in": "r²SCAN", "starting_structure": "a calculated one from the Open Quantum Materials Database"}, "values": {"filled_shells": {"Rh 4d": {"electrons_per_atom": 8.5, "centre_eV": -2.49, "lower_mark_eV": -5.1, "upper_mark_eV": -0.7}, "Pt 5d": {"electrons_per_atom": 8.9, "centre_eV": -3.43, "lower_mark_eV": -5.3, "upper_mark_eV": -0.8}, "Zn 3d": {"electrons_per_atom": 10.0, "centre_eV": -7.24, "lower_mark_eV": -7.4, "upper_mark_eV": -6.5}, "Sn 5s": {"electrons_per_atom": 1.3, "centre_eV": -8.74, "lower_mark_eV": -10.1, "upper_mark_eV": -4.2}, "Sn 5p": {"electrons_per_atom": 2.8, "centre_eV": -4.5, "lower_mark_eV": -7.2, "upper_mark_eV": -1.8}}, "states_at_the_fermi_level_per_eV_per_atom": 0.47, "mean_states_per_eV_per_atom_in_ranges_from_the_fermi_level": {"−1.5 to 0 eV": 1.09, "−0.3 to 0 eV": 0.69, "0 to 0.3 eV": 0.7, "0 to 1.5 eV": 0.45}, "shares_at_the_fermi_level_percent": {"Rh 4d": 72, "Pt 5d": 18, "Sn 5p": 2, "Sn 5s": 1, "the rest": 6}, "states_at_the_fermi_level_per_eV_per_atom_of_its_element": {"Rh 4d": 0.67, "Pt 5d": 0.69, "Zn 3d": 0.009, "Sn 5s": 0.035, "Sn 5p": 0.09}}, "ground_state": {"method": "r²SCAN", "program": "our DFT code", "energy_above_hull_meV_per_atom": 103, "magnetic_order": "none"}, "notes_on_the_results": {"notes": ["Within 1.5 eV of the Fermi level the density of states, per eV and atom and averaged over about 0.1 eV, is highest (1.64) at −1.25 eV. Within 1.5 eV of the Fermi level it is lowest (0.34) at +1.20 eV."]}, "run_times": {"this_property": ["Our DFT code, r²SCAN single point with density of states (8 atoms, 384 k-points, 2,475-point k-mesh for the density of states): 92 s on 4 vCPUs (Intel Xeon)."]}}